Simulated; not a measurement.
{"formula": "Y3CuO6", "space_group": "P-1", "property": "Seebeck coefficient against doping and temperature", "of": {"carriers": "electrons"}, "method": {"name": "Boltzmann equation at a constant relaxation time, on r²SCAN's bands with spin–orbit coupling", "program": "The DFT code and BoltzTraP2 26.3.1"}, "notes": ["BoltzTraP2 interpolated the bands from 586 k-points that symmetry leaves distinct, and misses further points near the edges by about 1 meV.", "Each mass is that of one parabolic band with as many electrons and the same conductivity or Seebeck coefficient. Those are of the electrons alone, and count the undoped crystal's own among them.", "The values without an axis are for grains of all orientations side by side. In so low a symmetry the axes are the conductivity's principal ones, which are found anew at each doping and temperature.", "While one sign of carrier conducts, the coefficient depends on how the relaxation time changes with energy, and not on its length. The second set of values has scattering in proportion to the density of states, which in doped crystals missed measurements by more, nearly always falling short, and sometimes had the wrong sign.", "The highest power factor is sought among the dopings of 10¹⁷ to 10²¹ per cm³ that give the coefficient the carriers' own sign, and leave the Fermi level within 0.5 eV of the gap.", "Doping only moves the Fermi level in the static crystal's bands, which is crude at 10²¹ per cm³. Phonon drag and polarons are left out, and whether the crystal can be so doped or so heated isn't calculated.", "The remaining notes are on the crystal's structure and ground state.", "In our tests on oxides and fluorides of Cu or Ag that is beyond divalent, the gap in r²SCAN was typically 45 to 65% narrower than HSE06's, which may itself be too wide."], "caution": "Some of these results are doubtful; see the notes after them.", "structure": {"cell": {"a": 3.579, "b": 5.394, "c": 6.826, "alpha": 91.11, "beta": 102.29, "gamma": 91.53}, "sites": [["Y", "1a", 0, 0, 0], ["Y", "2i", 0.3908, 0.468, 0.73], ["Cu", "1b", 0, 0, 0.5], ["O", "2i", 0.1236, 0.8049, 0.302], ["O", "2i", 0.1499, 0.2904, 0.388], ["O", "2i", 0.4798, 0.7428, 0.9788]], "relaxed_in": "r²SCAN", "starting_structure": "a calculated one from the Open Quantum Materials Database"}, "values": {"net_doping_per_cm3": [1e+18, 1e+19, 1e+20, 1e+21], "seebeck_coefficient_microvolt_per_K": {"300 K": [-628, -430, -238, -83], "600 K": [-714, -516, -320, -134], "900 K": [-272, -543, -358, -165]}, "seebeck_coefficient_with_scattering_by_density_of_states_microvolt_per_K": {"300 K": [-566, -369, -181, -55], "600 K": [-662, -464, -269, -96], "900 K": [-382, -503, -314, -125]}, "seebeck_coefficient_by_axis_microvolt_per_K": {"best conducting": {"300 K": [-632, -434, -243, -86], "600 K": [-719, -521, -324, -138], "900 K": [-239, -545, -362, -167]}, "second": {"300 K": [-619, -421, -232, -88], "600 K": [-716, -518, -322, -134], "900 K": [-396, -545, -356, -159]}, "third": {"300 K": [-619, -421, -224, -39], "600 K": [-678, -480, -283, -102], "900 K": [-347, -520, -333, -150]}}, "conductivity_over_relaxation_time_1e18_per_ohm_m_s": {"300 K": [0.012, 0.12, 1.2, 10], "600 K": [0.01, 0.1, 1.0, 8.8], "900 K": [0.017, 0.085, 0.83, 7.4]}, "conductivity_over_relaxation_time_by_axis_1e18_per_ohm_m_s": {"best conducting": {"300 K": [0.026, 0.26, 2.5, 22], "600 K": [0.022, 0.22, 2.2, 20], "900 K": [0.04, 0.19, 1.9, 17]}, "second": {"300 K": [0.0064, 0.064, 0.62, 5.3], "600 K": [0.0053, 0.052, 0.52, 4.7], "900 K": [0.008, 0.044, 0.43, 3.8]}, "third": {"300 K": [0.0044, 0.044, 0.42, 2.4], "600 K": [0.003, 0.03, 0.29, 1.9], "900 K": [0.0039, 0.021, 0.21, 1.6]}}, "undoped_seebeck_coefficient_microvolt_per_K": {"600 K": 188, "900 K": 105}, "undoped_seebeck_coefficient_with_scattering_by_density_of_states_microvolt_per_K": {"600 K": -113, "900 K": -78}, "undoped_seebeck_coefficient_by_axis_microvolt_per_K": {"best conducting": {"600 K": 292, "900 K": 142}, "second": {"600 K": -237, "900 K": -63}, "third": {"600 K": -440, "900 K": 1}}, "undoped_conductivity_over_relaxation_time_1e18_per_ohm_m_s": {"600 K": 0.00028, "900 K": 0.016}, "undoped_conductivity_over_relaxation_time_by_axis_1e18_per_ohm_m_s": {"best conducting": {"600 K": 0.00068, "900 K": 0.037}, "second": {"600 K": 9.8e-05, "900 K": 0.0064}, "third": {"600 K": 4.8e-05, "900 K": 0.0032}}, "undoped_carriers_of_each_sign_per_cm3": {"600 K": 1.2e+16, "900 K": 8.3e+17}, "fermi_level_above_the_conduction_band_bottom_eV": {"300 K": [-0.12, -0.06, 0.0, 0.11], "600 K": [-0.31, -0.19, -0.07, 0.09], "900 K": [-0.49, -0.34, -0.16, 0.05]}, "conductivity_mass_in_electron_masses": {"300 K": [2.3, 2.3, 2.4, 2.8], "600 K": [2.8, 2.8, 2.8, 3.2], "900 K": [3.4, 3.4, 3.4, 3.8]}, "seebeck_mass_in_electron_masses": {"300 K": [2.8, 2.8, 2.9, 2.9], "600 K": [2.8, 2.8, 2.8, 2.6], "900 K": [2.5, 2.5, 2.5, 2.3]}, "highest_power_factor_over_relaxation_time_1e10_W_per_m_K2_s": {"300 K": 8.4, "600 K": 17, "900 K": 20}, "doping_at_that_power_factor_per_cm3": {"300 K": 4e+20, "600 K": 6e+20, "900 K": 8e+20}, "seebeck_coefficient_at_that_power_factor_microvolt_per_K": {"300 K": -140, "600 K": -170, "900 K": -184}, "gap_of_these_bands_eV": 1.13}, "ground_state": {"method": "r²SCAN", "program": "dft", "energy_above_hull_meV_per_atom": 20, "magnetic_order": "none"}, "notes_on_the_results": {"notes": ["The undoped crystal's own electrons and holes change the coefficient by 10 μV/K or more up to 10¹⁹ per cm³ at 900 K, and the second set's often at heavier doping and lower temperature too. Those values hang on the gap, and on giving electrons and holes the same relaxation time. r²SCAN usually makes a gap too narrow. HSE06 gives these bands a gap of 2.26 eV.", "The bands have a gap of 1.13 eV, against a gap of 1.13 eV without spin–orbit coupling.", "Within 0.3 eV of their bottom, the conduction bands have minima at the zone-boundary point k = (0, 0.5, 0) (one valley). Here k is in the reciprocal axes of the conventional cell. Valleys with a barrier of under 15 meV between them count as one.", "The undoped values hang on the gap, and the coefficient above all on the assumption that electrons and holes have the same relaxation time. At 600 and 900 K the two sets disagree even in its sign, so the bands alone don't settle it. At 600 K they hold only for a perfect crystal, since a real one's defects can outnumber so few carriers. At 600 K the coefficient can be tens of μV/K off, since the sums count no state over 18 kT from the Fermi level. At 300 K the gap is too wide for the sums to give them."], "on_the_method": {"known_error": "In our only tests with gaps over 1 eV in r²SCAN, on three oxides and TiCoSb, whose gaps reach 2.2 eV, it fell short of all 14 measured coefficients, typically by a third."}}, "run_times": {"this_property": ["r²SCAN+SOC single point with band energies, 3 runs (10 atoms, 84 k-points): from 27 s (bands at 166 k-points) to 31 s (bands at 303 k-points) on 16 vCPUs (AMD EPYC), summing to 85 s.", "BoltzTraP2, band interpolation and Boltzmann transport (10 atoms, 9 bands, 586 irreducible k-points): 16 s on 4 vCPUs (AMD EPYC).", "BoltzTraP2, band interpolation and search for valleys (10 atoms, 9 bands, 586 irreducible k-points): 7 s on 4 vCPUs (Intel Xeon).", "Together these used 24 vCPU-minutes."]}}